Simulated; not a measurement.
{"formula": "SrRu4B4", "space_group": "P4_2/n", "property": "electric field gradients and quadrupole couplings", "method": {"name": "r²SCAN", "program": "dft", "known_error": "In our tests on 74 crystals, 83 quadrupole couplings of various elements lay typically 10% from the measured ones, and within 25% four times in five, though small ones can be far off."}, "notes": ["The gradients are for atoms at rest. Vzz is the tensor's principal value of largest size. A coupling is the size of eQVzz/h, for the isotope's tabulated quadrupole moment Q (Stone, IAEA, INDC(NDS)-0833, 2021)."], "caution": "Some of these results are doubtful; see the notes after them.", "values": {"sites": {"Sr": {"Vzz_1e21_V_per_m2": 7.83, "asymmetry": 0.0, "isotope": "87Sr", "quadrupole_coupling_size_MHz": 57.8, "highest_NQR_line_MHz": 9.63}, "Ru": {"Vzz_1e21_V_per_m2": 9.56, "asymmetry": 0.44, "isotope": "101Ru", "quadrupole_coupling_size_MHz": 106, "highest_NQR_line_MHz": 30.8}, "B": {"Vzz_1e21_V_per_m2": 1.36, "asymmetry": 0.43, "Vzz_axis": "at 89° to its shortest bond (to B)", "isotope": "11B", "quadrupole_coupling_size_MHz": 1.34, "highest_NQR_line_MHz": 0.69}}}, "structure": {"origin_choice": 2, "cell": {"a": 7.541, "c": 4.006}, "sites": [["Sr", "2a", 0.25, 0.25, 0.25], ["Ru", "8g", 0.1061, 0.6415, 0.1398], ["B", "8g", 0.0413, 0.9173, 0.1409]], "relaxed_in": "r²SCAN", "starting_structure": "a calculated one from the Alexandria database"}, "ground_state": {"method": "r²SCAN", "program": "dft", "energy_above_hull_meV_per_atom": 32, "magnetic_order": "none"}, "notes_on_the_results": {"notes": ["By Löwdin's projections, B's p orbital along the axis of Vzz holds 0.73 electrons, and the two across it 0.88 each on average. These counts move charge from anions to cations, so they compare only between sites with like neighbours, and to about 0.03 electron. In our tests an imbalance of under 0.2 electron followed the gradient poorly.", "At Sr and Ru, a coarser mesh of k-points may change the gradient by up to a quarter, or by 0.04 × 10²¹ V/m² where it is small."]}, "run_times": {"this_property": ["r²SCAN single point with electric field gradients, 2 runs (18 atoms): 10 s (400 k-points) and 14 s (792 k-points) on 16 vCPUs (AMD EPYC).", "r²SCAN single point (18 atoms, 400 k-points): 12 s on 16 vCPUs (AMD EPYC).", "Together these used 9.6 vCPU-minutes."]}}